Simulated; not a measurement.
{"material": "amorphous SiO₂/largely crystalline HfO₂ with an oxide layer of 50% Ac and 50% P", "family": "dipole layers between amorphous silica and largely crystalline hafnia", "design": {"dopant": "P", "codopant": "Ac", "share": 50}, "added_cations_1e14_per_cm2": {"Ac": 3.63, "P": 3.63}, "method": "Learned potentials made this structure. NEP89 quenched the two films, and PET-MAD relaxed them, and then, with every mass set to 25 u, melted the middle of the stack at 5000 K, held it at 3200 K for 4.5 ps, cooled it to 1400 K in 9 ps and then to 100 K, and relaxed it. r²SCAN at 500 eV (PAW, Γ point, dipole correction) then relaxed it for up to 12 steps, towards 0.12 eV/Å. Atoms tagged 0 stayed where the potentials put them, and those tagged 2 moved as one body. The undoped stacks' and crystalline oxides' values were calculated beforehand in the DFT code, with the same PAW files. A threshold shift is the vacuum step of a blank, which is the same stack with a layer of HfO₂, less this stack's. In trials with P alone, no chain of bonds joined the silica to the hafnia in 3 of 16 cells. The shift of such a cell is that of two separate faces with the oxide between them, and not of a bonded gate stack.", "check_against_measurements": "This method missed its check: for six elements, differences between mean shifts were 0.32 V off, where 0.25 was allowed and predicting no change gives 0.44. That supports a large change's direction, and not its size. The other quantities are unchecked. No measured shift was compared for Ac. No measured shift was compared for P.", "limits": "There is no silicon channel, gate metal or fixed charge, and the layer was put at the interface by hand. The potentials have no explicit long-range electrostatics. PET-MAD's energies favour large dipoles more than r²SCAN's do, so it probably exaggerates differences between layers. The slab's free faces can set its gap. The melt's height is fixed by an assumed volume for each oxide, which the added thickness mostly repeats.", "note": "This is one small glass. Its step scatters from glass to glass by 0.6 to 1.2 V, depending on the layer, so only the mean of many is a prediction. A state's shares are as the DFT code divides it among the atoms, and another division would give other shares.", "zero_of_the_shifts": "The blank only adds HfO₂ to HfO₂, which should shift nothing, yet its vacuum step lies 0.26 ± 0.05 V from that of the stack with no layer, for an unknown cause. So the zero of these shifts is unsure by about that much, and those from the blank were mostly more negative than the measured ones.", "threshold_shift_of_all_cells_V": {"mean": -0.328, "standard_error": 0.091, "cells": 127, "mean_from_the_stack_with_no_layer": -0.067}, "r2SCAN": {"vacuum_step_hafnia_less_silica_eV": -0.876, "slab_gap_eV": 4.033, "highest_filled_state_shares": {"O": 0.93, "Si": 0.0, "Hf": 0.05, "Ac": 0.02, "P": 0.0}, "lowest_empty_state_shares": {"O": 0.45, "Si": 0.0, "Hf": 0.55, "Ac": 0.0, "P": 0.0}, "threshold_shift_V": -0.269, "largest_force_left_eV_per_angstrom": 0.118, "dopants": {"Ac": {"effective_coordination_number": 5.5, "oxygen_bond_angstrom": 2.517, "share_of_its_oxygens_on_Si": 0.33, "share_of_its_oxygens_on_Hf": 0.52}, "P": {"effective_coordination_number": 3.98, "oxygen_bond_angstrom": 1.537, "share_of_its_oxygens_on_Si": 0.12, "share_of_its_oxygens_on_Hf": 0.62}}, "Si_O_Si_bridges": 42, "oxygens_on_one_Si": 12, "O_O_bonds": 0}, "structure_from_the_learned_potentials": {"cell_angstrom": [10.5, 10.5, 30.0], "elements": "O O O O O O O O O Si O O Si Si O Si Si Si O O O O O O O Si O O O O O Si O O O O O O O O O O Si Si Si O Si O O O Si O O O Si Si O O Si Si Si O Si O Si Si O O Si O Si Si O Hf O O Hf Hf Hf O O Hf Hf O O O O Hf O O O O Hf Hf Hf Hf Hf O O O O Hf Hf O O O Hf O Hf O O O Hf Hf O O Hf O O Hf O Hf O O O Hf Hf O O O O O O Hf O O O O O O O O O O Ac O O O O O Ac P O P O P O O Ac O Ac O O O P O O O", "tags": "011011101101010001010010001001110010000111001101111111010001000001001111211122121221111211221111112221122222122211212222221212211111221222121111111111111111111111111111", "positions_angstrom": [[2.528, 2.356, 7.743], [2.813, 8.076, 10.888], [9.465, 0.823, 10.352], [9.384, 2.866, 5.47], [0.036, 2.398, 13.949], [10.5, 4.63, 12.243], [2.189, 0.954, 15.396], [5.701, 1.542, 8.128], [4.524, 2.113, 10.441], [1.568, 7.808, 9.903], [9.777, 0.232, 5.739], [0.769, 6.568, 10.566], [1.121, 2.605, 8.517], [0.018, 4.034, 20.05], [4.651, 5.591, 5.2], [5.046, 5.304, 8.354], [5.757, 1.38, 6.515], [9.687, 9.803, 9.786], [10.267, 6.33, 7.555], [8.82, 2.73, 11.989], [6.161, 8.542, 7.857], [0.676, 4.146, 8.36], [6.697, 7.928, 17.555], [8.3, 8.687, 6.188], [2.06, 7.514, 8.341], [2.782, 2.344, 6.124], [2.849, 0.133, 10.431], [6.246, 7.569, 5.414], [6.214, 5.723, 7.322], [8.737, 9.002, 10.797], [0.661, 9.168, 10.026], [10.008, 5.738, 11.162], [2.756, 3.814, 5.436], [6.211, 10.37, 6.041], [7.226, 2.302, 10.009], [10.495, 1.789, 7.675], [9.468, 9.701, 8.194], [2.093, 6.323, 6.031], [4.251, 1.66, 5.902], [5.027, 9.189, 10.106], [1.619, 2.338, 10.05], [6.876, 7.403, 10.343], [6.706, 8.83, 6.36], [8.045, 3.649, 6.056], [3.735, 9.402, 11.054], [4.001, 9.805, 12.582], [3.29, 5.213, 6.019], [7.177, 8.302, 12.907], [8.44, 5.845, 18.79], [4.76, 6.665, 9.184], [2.962, 1.718, 10.772], [5.55, 4.068, 9.215], [7.219, 0.664, 11.996], [8.917, 6.663, 11.905], [1.117, 7.121, 7.069], [8.167, 1.559, 11.1], [1.428, 1.684, 5.475], [7.371, 4.934, 5.228], [9.78, 4.975, 8.322], [9.693, 3.484, 13.103], [6.162, 5.963, 5.717], [6.855, 2.518, 6.08], [9.676, 9.382, 6.623], [8.59, 4.231, 7.496], [10.389, 1.69, 6.043], [5.736, 7.959, 9.327], [3.717, 4.89, 7.549], [0.492, 8.458, 6.378], [7.072, 8.704, 14.49], [9.266, 5.143, 9.838], [5.75, 2.489, 9.423], [7.886, 7.85, 11.525], [3.565, 9.13, 24.8], [7.142, 4.321, 19.369], [4.861, 8.483, 19.6], [5.48, 5.496, 19.247], [1.816, 2.729, 24.37], [1.817, 7.978, 24.367], [8.819, 6.889, 20.533], [7.068, 6.689, 24.736], [6.941, 2.741, 20.69], [3.565, 5.314, 23.269], [5.316, 7.977, 24.368], [5.852, 0.633, 18.796], [3.54, 2.646, 20.095], [8.219, 1.102, 16.877], [3.527, 6.114, 21.107], [0.07, 0.064, 23.269], [7.152, 8.047, 20.788], [6.138, 3.24, 18.042], [0.064, 3.88, 24.793], [5.315, 9.444, 22.98], [1.928, 1.404, 20.59], [5.234, 1.519, 20.588], [3.314, 8.831, 18.158], [10.436, 9.698, 19.365], [8.544, 7.082, 17.023], [0.761, 1.137, 18.981], [0.067, 6.69, 24.736], [3.568, 1.44, 24.742], [1.817, 4.193, 22.978], [7.008, 9.493, 19.391], [6.414, 1.624, 16.974], [8.818, 9.448, 22.976], [1.818, 1.467, 22.788], [8.82, 6.719, 22.782], [8.816, 2.727, 24.363], [0.067, 9.132, 24.794], [8.826, 1.7, 20.739], [7.063, 3.878, 24.789], [5.313, 1.465, 22.782], [7.067, 1.438, 24.733], [5.42, 6.844, 20.678], [2.007, 7.572, 20.763], [5.316, 6.716, 22.784], [2.372, 7.052, 18.927], [5.314, 2.728, 24.363], [8.816, 4.197, 22.975], [8.822, 1.468, 22.78], [0.066, 5.313, 23.268], [1.819, 6.715, 22.784], [7.066, 0.062, 23.267], [10.321, 5.369, 20.987], [3.566, 3.881, 24.796], [0.328, 2.786, 21.06], [7.065, 5.314, 23.268], [3.566, 0.063, 23.273], [2.698, 2.795, 16.956], [6.909, 3.121, 15.392], [10.495, 7.332, 16.566], [0.052, 7.998, 20.682], [9.146, 3.798, 16.454], [1.819, 9.442, 22.976], [8.818, 7.98, 24.364], [6.934, 0.198, 21.131], [3.566, 6.688, 24.74], [0.067, 1.439, 24.74], [5.314, 4.195, 22.973], [3.64, 0.348, 21.195], [7.067, 9.13, 24.793], [8.672, 0.289, 19.341], [1.05, 4.22, 18.871], [7.179, 5.529, 21.133], [0.47, 9.195, 14.809], [3.32, 4.724, 18.432], [4.365, 6.993, 17.12], [4.878, 9.356, 16.849], [6.6, 10.218, 14.692], [8.646, 4.335, 14.068], [2.04, 9.417, 19.773], [5.392, 1.111, 13.313], [0.704, 8.668, 16.216], [7.557, 5.563, 15.981], [8.025, 4.176, 15.504], [8.831, 8.351, 18.834], [5.428, 7.952, 16.62], [3.115, 0.435, 17.689], [5.816, 7.741, 15.142], [10.427, 1.876, 16.848], [4.588, 1.512, 15.869], [1.275, 0.419, 13.283], [2.853, 1.937, 12.361], [9.085, 3.373, 19.484], [0.186, 9.72, 17.255], [3.171, 1.408, 16.509], [0.013, 0.24, 21.192], [8.304, 8.241, 15.399], [2.191, 8.474, 16.483]]}, "structure_after_r2SCAN": {"cell_angstrom": [10.5, 10.5, 30.0], "elements": "O O O O O O O O O Si O O Si Si O Si Si Si O O O O O O O Si O O O O O Si O O O O O O O O O O Si Si Si O Si O O O Si O O O Si Si O O Si Si Si O Si O Si Si O O Si O Si Si O Hf O O Hf Hf Hf O O Hf Hf O O O O Hf O O O O Hf Hf Hf Hf Hf O O O O Hf Hf O O O Hf O Hf O O O Hf Hf O O Hf O O Hf O Hf O O O Hf Hf O O O O O O Hf O O O O O O O O O O Ac O O O O O Ac P O P O P O O Ac O Ac O O O P O O O", "tags": "011011101101010001010010001001110010000111001101111111010001000001001111211122121221111211221111112221122222122211212222221212211111221222121111111111111111111111111111", "positions_angstrom": [[2.528, 2.356, 7.743], [2.861, 8.082, 10.848], [9.538, 0.812, 10.307], [9.384, 2.866, 5.47], [0.086, 2.319, 13.791], [10.609, 4.676, 12.237], [2.125, 0.58, 15.18], [5.701, 1.542, 8.128], [4.576, 2.127, 10.439], [1.599, 7.818, 9.899], [9.777, 0.232, 5.739], [0.789, 6.597, 10.553], [1.121, 2.605, 8.517], [0.05, 3.722, 19.649], [4.651, 5.591, 5.2], [5.046, 5.304, 8.354], [5.757, 1.38, 6.515], [9.726, 9.797, 9.768], [10.267, 6.33, 7.555], [9.001, 2.834, 11.72], [6.161, 8.542, 7.857], [0.676, 4.146, 8.36], [6.633, 7.626, 17.24], [8.3, 8.687, 6.188], [2.06, 7.514, 8.341], [2.782, 2.344, 6.124], [2.95, 0.125, 10.317], [6.246, 7.569, 5.414], [6.214, 5.723, 7.322], [8.763, 8.985, 10.735], [0.708, 9.192, 10.033], [10.048, 5.752, 11.164], [2.756, 3.814, 5.436], [6.211, 10.37, 6.041], [7.277, 2.276, 9.936], [10.495, 1.789, 7.675], [9.468, 9.701, 8.194], [2.093, 6.323, 6.031], [4.251, 1.66, 5.902], [5.13, 9.149, 10.148], [1.638, 2.312, 10.033], [6.97, 7.319, 10.234], [6.706, 8.83, 6.36], [8.045, 3.649, 6.056], [3.795, 9.396, 11.019], [3.975, 9.807, 12.542], [3.29, 5.213, 6.019], [7.131, 8.37, 12.737], [8.422, 5.531, 18.403], [4.761, 6.66, 9.187], [3.004, 1.703, 10.728], [5.578, 4.073, 9.203], [7.371, 0.754, 12.03], [8.951, 6.675, 11.906], [1.117, 7.121, 7.069], [8.259, 1.593, 11.035], [1.428, 1.684, 5.475], [7.371, 4.934, 5.228], [9.78, 4.975, 8.322], [9.795, 3.446, 12.969], [6.162, 5.963, 5.717], [6.855, 2.518, 6.08], [9.676, 9.382, 6.623], [8.59, 4.231, 7.496], [10.389, 1.69, 6.043], [5.779, 7.924, 9.319], [3.717, 4.89, 7.549], [0.492, 8.458, 6.378], [7.029, 8.679, 14.337], [9.29, 5.164, 9.839], [5.79, 2.495, 9.41], [7.915, 7.827, 11.449], [3.565, 8.808, 24.397], [7.144, 3.952, 18.922], [4.746, 8.089, 19.254], [5.511, 5.153, 18.846], [1.816, 2.408, 23.967], [1.816, 7.657, 23.964], [8.785, 6.553, 20.135], [7.068, 6.368, 24.333], [6.954, 2.385, 20.27], [3.565, 4.993, 22.866], [5.316, 7.656, 23.965], [5.88, 0.26, 18.386], [3.55, 2.327, 19.707], [8.316, 0.856, 16.577], [3.51, 5.723, 20.699], [0.069, -0.257, 22.866], [7.119, 7.692, 20.387], [6.119, 2.847, 17.643], [0.064, 3.558, 24.39], [5.314, 9.123, 22.577], [1.953, 1.102, 20.194], [5.245, 1.183, 20.163], [3.225, 8.472, 17.81], [10.416, 9.379, 18.968], [8.499, 6.802, 16.671], [0.716, 0.81, 18.639], [0.067, 6.369, 24.333], [3.567, 1.118, 24.339], [1.816, 3.872, 22.575], [7.017, 9.162, 19.025], [6.483, 1.195, 16.574], [8.818, 9.127, 22.573], [1.818, 1.146, 22.385], [8.819, 6.398, 22.379], [8.816, 2.406, 23.96], [0.067, 8.81, 24.391], [8.884, 1.391, 20.347], [7.063, 3.557, 24.386], [5.312, 1.144, 22.379], [7.067, 1.117, 24.33], [5.391, 6.485, 20.278], [1.927, 7.17, 20.347], [5.316, 6.395, 22.381], [2.285, 6.667, 18.517], [5.314, 2.407, 23.96], [8.815, 3.875, 22.572], [8.821, 1.147, 22.377], [0.065, 4.992, 22.865], [1.818, 6.394, 22.381], [7.066, -0.26, 22.864], [10.398, 5.08, 20.567], [3.566, 3.56, 24.392], [0.37, 2.494, 20.681], [7.065, 4.992, 22.864], [3.566, -0.258, 22.87], [2.656, 2.443, 16.665], [6.833, 2.865, 14.995], [10.442, 7.003, 16.151], [-0.01, 7.692, 20.304], [8.914, 3.625, 16.291], [1.819, 9.121, 22.573], [8.817, 7.659, 23.961], [6.87, -0.164, 20.752], [3.566, 6.367, 24.336], [0.066, 1.118, 24.336], [5.313, 3.873, 22.57], [3.643, 0.019, 20.788], [7.066, 8.808, 24.39], [8.652, -0.059, 19.017], [1.018, 3.839, 18.411], [7.193, 5.167, 20.738], [0.449, 8.864, 14.426], [3.369, 4.407, 18.006], [4.357, 6.617, 16.692], [4.785, 9.027, 16.566], [6.571, 10.187, 14.672], [8.641, 4.205, 13.879], [1.996, 9.027, 19.42], [5.378, 1.222, 13.195], [0.686, 8.336, 15.829], [7.335, 5.346, 15.653], [7.888, 3.972, 15.236], [8.806, 8.029, 18.434], [5.377, 7.652, 16.293], [3.076, 0.102, 17.461], [5.801, 7.605, 14.812], [10.486, 1.816, 16.556], [4.525, 1.175, 15.62], [1.267, 0.18, 13.026], [2.886, 1.879, 12.309], [9.103, 3.076, 19.135], [0.217, 9.374, 16.899], [3.125, 1.047, 16.257], [0.013, -0.069, 20.816], [8.268, 8.135, 15.187], [2.172, 8.105, 16.083]]}, "run_times": ["melt and quench of 2 cells with the learned potential PET-MAD, 64 runs (168 atoms): 2,144 to 7,727 s each on 4 vCPUs (AMD EPYC, Intel Xeon).", "r²SCAN relaxation, 127 runs (168 atoms): 392 to 2,006 s each on 16 vCPUs (AMD EPYC, Intel Xeon).", "HSE06 single point, 4 runs (168 atoms): 931 to 1,715 s each on 16 vCPUs (AMD EPYC, Intel Xeon)."]}